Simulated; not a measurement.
{"formula": "TlCrVCl6", "space_group": "P-31c", "property": "band gap", "method": {"name": "HSE06, without phonons or spin–orbit coupling, but for the values that name the coupling", "program": "dft", "known_error": "In our tests on 44 magnetic insulators of 3d metals, HSE06 missed the measured gap, mostly an edge of absorption, by 0.7 eV on average, and was usually too wide."}, "notes": ["The least direct gap is taken within one spin.", "HSE06's band edges were sought on its k-mesh, at points where the ground state's bands lie at or near their edges, and where its own levels pointed to a narrower gap. So a place that symmetry doesn't fix is usually taken from those bands, and is only rough.", "HSE06 can hold up moments and open a false gap in a compound that is really a metal, as many with one d electron or a mixed valence are.", "That is with the moments along c, and is only an estimate, since a magnet's band edges may be other states in the two methods.", "Coordinates of k are in the reciprocal axes of the conventional cell.", "The remaining notes are on the crystal's structure and ground state.", "r²SCAN+U+rVV10 can choose the wrong magnetic order, or give one to a crystal that really has none."], "caution": "The crystal's structure or ground state is in some doubt; see the notes after the results.", "structure": {"cell": {"a": 6.264, "c": 14.088}, "sites": [["Tl", "2b", 0, 0, 0], ["Cr", "2c", "1/3", "2/3", 0.25], ["V", "2d", "2/3", "1/3", 0.25], ["Cl", "12i", 0.0133, 0.3701, 0.1533]], "relaxed_in": "r²SCAN+U+rVV10 (U = 1 eV on Cr and 1 eV on V)", "starting_structure": "a calculated one from the Alexandria database"}, "values": {"band_gap_eV": 1.79, "gap_type": "indirect", "valence_top_at": "near k = (0.67, −0.33, 0.22)", "conduction_bottom_at": "near k = (0.21, 0.21, 0.24)", "least_direct_gap_eV": 1.85, "least_direct_gap_at": "near k = (0.63, −0.27, 0.27)", "band_gap_with_spin_orbit_eV": 1.78, "sizes_of_the_largest_moments_within_atomic_spheres_μB": {"Cr": 2.81, "V": 2.48}}, "ground_state": {"method": "r²SCAN+U+rVV10", "program": "dft", "energy_above_hull_meV_per_atom": 35, "band_gap_eV": 0.9, "band_gap_with_spin_orbit_eV": 0.88, "magnetic_order": "ferromagnetic", "kind_of_order_is_decided_in_this_method": false}, "notes_on_the_results": {"notes": ["Both edges belong to the majority spin.", "The gap with spin–orbit coupling is HSE06's, less the 0.01 eV that the coupling takes from the gap in r²SCAN+U+rVV10 on this structure.", "The remaining notes are on the crystal's structure and ground state.", "The magnetic order is undecided, since the lowest states are too close to rank with confidence.", "The gap depends on the order: in r²SCAN+U+rVV10 and on the same k-points, another state, with opposed spins and no net moment, has a gap that is 0.12 eV wider."]}, "run_times": {"this_property": ["HSE06 single point with band energies (18 atoms, 32 k-points, bands at 3 k-points, spin-polarised): 49 s on 16 vCPUs (AMD EPYC)."]}}